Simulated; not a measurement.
{"material": "CoAl on ZnO(0001)", "family": "contacts to zinc oxide and gallium oxide", "design": {"semiconductor": "ZnO", "face": "(0001)", "contact": "CoAl"}, "name": "CoAl on ZnO(0001)", "semiconductor": "ZnO", "semiconductor_face": "(0001)", "contact": "CoAl", "contact_structure": "CsCl type", "contact_space_group": "Pm-3m", "spin": "none, so any magnetic order is left out", "terminating_element": null, "segregated_element": null, "method": "Periodic cells of alternating semiconductor and contact, each with two interfaces and its own orientation of the contact, which takes the strain. The learned potential PET-MAD chose each cell's endings and arrangement. Our DFT code then relaxed all but the semiconductor's middle in r²SCAN (PAW, 480 eV). A barrier joins r²SCAN's Fermi level to the bulk's HSE06 band edges through the electrostatic potential in that middle, with spin–orbit coupling in the valence edge. It is the named face's, and the interface energy is the mean of that face's and the opposite one's. The interface energy is against the bulk semiconductor and the strained contact, whose strain energy is the learned potential's, at the chemical potentials given, which are in the middle of any range that is left free, and against the pure element for any added atoms. That with no reservoir has each cell at the potentials that favour it least, of those that the two crystals allow. A relaxation has settled once its forces are under 0.12 eV/Å and the next step promises under 0.03 eV, or once they are under 0.35 eV/Å and two steps have gained under 0.03 eV.", "check_against_measurements": {"summary": "This method failed its comparison with measurements on such contacts. Against published electron barriers of 28 contacts on ZnO and β-Ga₂O₃, it was 0.57 eV off (root mean square), and 0.28 eV too low on average. The difference between two contacts was 0.75 eV off, which is worse than the 0.25 eV of predicting none, as it makes barriers vary with the metal far more than measured ones do. Compounds and interface energies are unchecked. That comparison came before the search was made to favour stoichiometric faces, and a rerun of most of its cases was still worse than predicting none. The calculated gaps of ZnO and β-Ga₂O₃ are only 2.50 and 4.19 eV, against a measured 3.35 (as quoted in Allen's thesis, University of Canterbury, 2008) and 4.88 (as quoted by Mock et al., Physical Review B 96, 245205, 2017), so hole barriers are probably too low. So these values are this method's, and aren't known to be a real contact's.", "properties": {}}, "notes": ["on this polar face the barrier is rough, as the potential's slope in the semiconductor's middle is followed in a straight line to the face", "every interface is clean and at 0 K; the search lets the outer 3 to 4 Å of each crystal mix, which for a reactive metal can take up most or all of the contact, as that may be only 11 Å thick", "the search is short and can miss the lowest arrangement, and the barriers have no image lowering or band bending", "the k-mesh is shifted to leave out the zone's centre, so states at a band's very edge aren't sampled; a negative barrier means that the Fermi level lies in the band, and its size is rough", "VASP supplied the band edges' small steps from the k-mesh to the true extrema, and the spin–orbit shift", "in choosing the cells, any more or less O than a stoichiometric face has was priced at whichever end of the semiconductor's range of chemical potentials favours it least", "the search could add or remove outer atoms, so the element that meets the contact needn't be the one that usually ends this face"], "caution": "Some of these results are doubtful; see the notes after them.", "electron_barrier_eV": -1.09, "hole_barrier_eV": 3.59, "hse06_band_gap_eV": 2.5, "interface_energy_J_per_m2": -1.81, "interface_energy_with_no_reservoir_J_per_m2": 0.55, "values_are": "means over the cells", "cells_without_a_result": 0, "barrier_standard_error_eV": 0.26, "barrier_standard_error_is": "from these cells' scatter", "chemical_potentials_against_the_elements_eV": {"Zn": -1.64, "O": -1.64, "Co": -0.54, "Al": -0.54}, "cells": [{"contact_face": "(100)", "contact_strains_percent": [-0.7, -4.4], "area_angstrom2": 45.4, "formula": "Al32Co24O46Zn40", "electron_barrier_eV": -1.45, "hole_barrier_eV": 3.94, "interface_energy_J_per_m2": -2.23, "rough_electron_barrier_at_the_opposite_face_eV": 0.3, "depth_of_the_deepest_atom_whose_bonding_differs_from_the_bulks_angstrom": 5.7, "k_mesh": [6, 4, 1], "largest_force_eV_per_angstrom": 0.033, "relaxation_settled": true, "thickest_mixed_layer_angstrom": 0.5, "contact_atoms": 56, "contact_atoms_over_3.6_angstrom_from_the_semiconductors": 36, "structure_from_the_learned_potential": {"lattice_angstrom": [[0.0, 5.61, 0.0], [-8.097, -2.805, 0.0], [1.863, -0.119, 35.807]], "species": ["Al", "Al", "Al", "Al", "Al", "Al", "Co", "Co", "Co", "Co", "Co", "Co", "Al", "Al", "Al", "Al", "Al", "Al", "O", "O", "O", "O", "O", "O", "Zn", "Zn", "Zn", "Zn", "Zn", "O", "O", "O", "O", "O", "Zn", "Zn", "Zn", "Zn", "Zn", "O", "O", "O", "O", "O", "Zn", "Zn", "Zn", "Zn", "Zn", "O", "O", "O", "O", "O", "Zn", "Zn", "Zn", "Zn", "Zn", "O", "O", "O", "O", "O", "Zn", "Zn", "Zn", "Zn", "Zn", "O", "O", "O", "O", "O", "Zn", "Zn", "Zn", "Zn", "Zn", "O", "O", "O", "O", "O", "Zn", "Zn", "Zn", "Zn", "Zn", "Zn", "Zn", "Zn", "O", "O", "O", "O", "O", "Zn", "Zn", "Al", "Al", "O", "O", "O", "O", "O", "Al", "Al", "Al", "Al", "Al", "Al", "Co", "Co", "Co", "Co", "Co", "Co", "Al", "Al", "Al", "Al", "Al", "Al", "Co", "Co", "Co", "Co", "Co", "Co", "Al", "Al", "Al", "Al", "Al", "Al", "Co", "Co", "Co", "Co", "Co", "Co"], "cartesian_positions_angstrom": [[-0.265, 0.374, -15.574], [-2.969, 0.374, -15.573], [-5.663, 3.173, -15.571], [-5.666, 0.368, -15.571], [-2.968, 3.178, -15.57], [-0.266, 3.178, -15.57], [-1.617, 4.6, -14.106], [-4.316, 1.76, -14.093], [-7.014, -1.045, -14.094], [-4.325, -1.037, -14.093], [-7.005, 1.768, -14.094], [-1.617, 1.784, -14.084], [-0.285, 3.215, -12.674], [-2.952, 3.216, -12.674], [-2.981, 0.398, -12.666], [-0.255, 0.397, -12.667], [-5.7, 0.305, -12.635], [-5.634, 3.11, -12.636], [-0.299, 3.437, -10.916], [-2.939, 3.436, -10.915], [-3.084, 0.376, -10.886], [-0.153, 0.376, -10.887], [-5.423, 2.859, -10.87], [-5.911, 0.055, -10.868], [-1.619, 4.752, -10.157], [-6.853, 1.773, -10.146], [-4.481, -1.032, -10.146], [-3.732, 1.932, -10.021], [-7.604, -0.873, -10.02], [-6.528, 1.856, -8.195], [-4.805, -0.95, -8.194], [-1.618, 4.683, -8.194], [-3.3, 1.877, -8.132], [-8.032, -0.929, -8.132], [-1.618, 2.796, -7.573], [-3.215, 0.004, -7.489], [-0.021, 0.003, -7.488], [-4.932, 2.817, -7.487], [-6.401, 0.012, -7.488], [-6.465, 0.002, -5.536], [-3.232, 0.002, -5.534], [-4.87, 2.807, -5.536], [-0.006, 0.001, -5.534], [-1.619, 2.802, -5.589], [-0.006, 1.878, -4.909], [-4.85, -0.934, -4.891], [-6.486, 1.87, -4.891], [-1.62, 4.657, -4.901], [-3.234, 1.878, -4.909], [0.0, 1.87, -2.929], [-4.858, -0.935, -2.929], [-6.478, 1.87, -2.929], [-1.619, 4.675, -2.929], [-3.239, 1.87, -2.929], [-6.478, 0.0, -2.296], [-3.239, 0.0, -2.296], [-4.858, 2.805, -2.296], [0.0, 0.0, -2.296], [-1.619, 2.805, -2.296], [-6.478, 0.0, -0.316], [-3.239, 0.0, -0.316], [-4.858, 2.805, -0.316], [0.0, 0.0, -0.316], [-1.619, 2.805, -0.316], [0.0, 1.87, 0.316], [-4.858, -0.935, 0.316], [-6.478, 1.87, 0.316], [-1.619, 4.675, 0.316], [-3.239, 1.87, 0.316], [0.0, 1.87, 2.296], [-4.858, -0.935, 2.296], [-6.478, 1.87, 2.296], [-1.619, 4.675, 2.296], [-3.239, 1.87, 2.296], [-6.478, 0.0, 2.929], [-3.239, 0.0, 2.929], [-4.858, 2.805, 2.929], [0.0, 0.0, 2.929], [-1.619, 2.805, 2.929], [-6.52, 0.022, 4.892], [-3.267, 0.006, 5.05], [-4.841, 2.743, 4.927], [-0.005, 0.024, 4.943], [-1.567, 2.82, 4.963], [0.078, 1.836, 5.65], [-4.973, -1.006, 5.389], [-6.489, 1.866, 5.548], [-1.592, 4.698, 5.514], [-3.197, 1.936, 5.503], [-1.038, 2.747, 7.595], [-3.555, 0.031, 7.414], [-7.929, -2.394, 8.264], [-5.145, -0.96, 7.394], [-6.543, 1.957, 7.506], [-1.927, 4.512, 7.67], [-2.799, 1.758, 7.698], [-1.268, 2.995, 9.798], [-5.138, 2.987, 8.44], [-6.687, 0.068, 8.076], [-2.538, 1.64, 9.549], [-2.351, 4.453, 9.504], [-1.192, 0.294, 9.797], [-3.62, 0.183, 9.791], [-6.512, 3.151, 9.977], [-6.512, 0.311, 10.013], [-3.697, 3.095, 9.798], [-6.501, -1.074, 11.122], [-6.513, 1.723, 11.089], [-0.96, 0.265, 11.647], [-3.939, 0.239, 11.618], [-3.942, 3.072, 11.651], [-0.966, 3.05, 11.631], [-5.173, -1.145, 13.045], [-5.177, 1.654, 13.028], [-2.448, 4.458, 12.927], [-7.827, 1.657, 13.034], [-7.828, -1.145, 13.048], [-2.457, 1.652, 12.918], [-6.5, 0.257, 14.471], [-6.5, 3.056, 14.468], [-3.799, 0.254, 14.453], [-3.8, 3.056, 14.456], [-1.105, 0.252, 14.457], [-1.107, 3.058, 14.456], [-5.149, 1.655, 15.925], [-7.852, 1.655, 15.925], [-2.452, 4.46, 15.907], [-5.149, -1.15, 15.924], [-7.852, -1.15, 15.924], [-2.453, 1.655, 15.907], [-3.801, 0.252, 17.349], [-6.501, 0.253, 17.354], [-1.105, 3.058, 17.35], [-3.801, 3.058, 17.349], [-6.501, 3.058, 17.354], [-1.104, 0.253, 17.349], [-5.149, 1.654, 18.785], [-7.852, 1.656, 18.786], [-2.453, 4.459, 18.783], [-5.15, -1.151, 18.786], [-7.852, -1.148, 18.788], [-2.452, 1.654, 18.784]]}, "structure_relaxed_in_r2scan": {"lattice_angstrom": [[0.0, 5.61, 0.0], [-8.097, -2.805, 0.0], [1.866, -0.13, 35.782]], "species": ["Al", "Al", "Al", "Al", "Al", "Al", "Co", "Co", "Co", "Co", "Co", "Co", "Al", "Al", "Al", "Al", "Al", "Al", "O", "O", "O", "O", "O", "O", "Zn", "Zn", "Zn", "Zn", "Zn", "O", "O", "O", "O", "O", "Zn", "Zn", "Zn", "Zn", "Zn", "O", "O", "O", "O", "O", "Zn", "Zn", "Zn", "Zn", "Zn", "O", "O", "O", "O", "O", "Zn", "Zn", "Zn", "Zn", "Zn", "O", "O", "O", "O", "O", "Zn", "Zn", "Zn", "Zn", "Zn", "O", "O", "O", "O", "O", "Zn", "Zn", "Zn", "Zn", "Zn", "O", "O", "O", "O", "O", "Zn", "Zn", "Zn", "Zn", "Zn", "Zn", "Zn", "Zn", "O", "O", "O", "O", "O", "Zn", "Zn", "Al", "Al", "O", "O", "O", "O", "O", "Al", "Al", "Al", "Al", "Al", "Al", "Co", "Co", "Co", "Co", "Co", "Co", "Al", "Al", "Al", "Al", "Al", "Al", "Co", "Co", "Co", "Co", "Co", "Co", "Al", "Al", "Al", "Al", "Al", "Al", "Co", "Co", "Co", "Co", "Co", "Co"], "cartesian_positions_angstrom": [[-0.266, 0.374, -15.543], [-2.97, 0.374, -15.543], [-5.665, 3.172, -15.541], [-5.668, 0.367, -15.54], [-2.969, 3.178, -15.539], [-0.267, 3.178, -15.539], [-1.617, 4.603, -14.081], [-4.318, 1.761, -14.071], [-7.015, -1.044, -14.07], [-4.327, -1.036, -14.072], [-7.007, 1.769, -14.071], [-1.618, 1.785, -14.068], [-0.284, 3.213, -12.661], [-2.952, 3.213, -12.663], [-2.979, 0.396, -12.656], [-0.257, 0.397, -12.654], [-5.695, 0.307, -12.627], [-5.638, 3.112, -12.627], [-0.299, 3.427, -10.899], [-2.938, 3.427, -10.902], [-3.078, 0.372, -10.877], [-0.158, 0.372, -10.875], [-5.434, 2.88, -10.854], [-5.899, 0.075, -10.854], [-1.618, 4.75, -10.158], [-6.86, 1.773, -10.15], [-4.473, -1.032, -10.151], [-3.749, 1.926, -10.029], [-7.584, -0.879, -10.027], [-6.528, 1.857, -8.191], [-4.806, -0.948, -8.191], [-1.619, 4.684, -8.188], [-3.305, 1.876, -8.134], [-8.029, -0.929, -8.132], [-1.618, 2.795, -7.593], [-3.216, 0.004, -7.493], [-0.021, 0.004, -7.493], [-4.931, 2.82, -7.492], [-6.402, 0.015, -7.491], [-6.465, 0.002, -5.534], [-3.232, 0.001, -5.532], [-4.871, 2.807, -5.534], [-0.007, 0.001, -5.532], [-1.62, 2.8, -5.596], [-0.006, 1.879, -4.911], [-4.849, -0.934, -4.892], [-6.486, 1.871, -4.892], [-1.62, 4.655, -4.904], [-3.232, 1.879, -4.911], [0.0, 1.87, -2.929], [-4.858, -0.935, -2.929], [-6.478, 1.87, -2.929], [-1.619, 4.675, -2.929], [-3.239, 1.87, -2.929], [-6.478, 0.0, -2.296], [-3.239, 0.0, -2.296], [-4.858, 2.805, -2.296], [0.0, 0.0, -2.296], [-1.619, 2.805, -2.296], [-6.478, 0.0, -0.316], [-3.239, 0.0, -0.316], [-4.858, 2.805, -0.316], [0.0, 0.0, -0.316], [-1.619, 2.805, -0.316], [0.0, 1.87, 0.316], [-4.858, -0.935, 0.316], [-6.478, 1.87, 0.316], [-1.619, 4.675, 0.316], [-3.239, 1.87, 0.316], [0.0, 1.87, 2.296], [-4.858, -0.935, 2.296], [-6.478, 1.87, 2.296], [-1.619, 4.675, 2.296], [-3.239, 1.87, 2.296], [-6.478, 0.0, 2.929], [-3.239, 0.0, 2.929], [-4.858, 2.805, 2.929], [0.0, 0.0, 2.929], [-1.619, 2.805, 2.929], [-6.53, 0.037, 4.897], [-3.27, 0.015, 5.086], [-4.846, 2.75, 4.926], [-0.012, 0.022, 4.956], [-1.571, 2.825, 4.968], [0.052, 1.85, 5.575], [-4.98, -0.996, 5.382], [-6.486, 1.882, 5.554], [-1.595, 4.691, 5.547], [-3.198, 1.954, 5.516], [-0.988, 2.686, 7.656], [-3.526, 0.018, 7.391], [-7.884, -2.406, 8.371], [-5.144, -0.941, 7.397], [-6.552, 1.991, 7.521], [-1.918, 4.47, 7.686], [-2.772, 1.746, 7.713], [-1.275, 2.979, 9.815], [-5.124, 3.014, 8.448], [-6.662, 0.102, 8.101], [-2.549, 1.626, 9.553], [-2.344, 4.437, 9.501], [-1.189, 0.28, 9.803], [-3.614, 0.164, 9.792], [-6.514, 3.177, 9.972], [-6.497, 0.34, 10.016], [-3.697, 3.076, 9.805], [-6.496, -1.044, 11.146], [-6.51, 1.747, 11.115], [-0.971, 0.251, 11.667], [-3.921, 0.223, 11.631], [-3.926, 3.057, 11.668], [-0.977, 3.035, 11.653], [-5.162, -1.156, 13.052], [-5.167, 1.642, 13.034], [-2.446, 4.446, 12.951], [-7.833, 1.645, 13.042], [-7.833, -1.157, 13.055], [-2.456, 1.638, 12.942], [-6.499, 0.244, 14.461], [-6.498, 3.044, 14.459], [-3.802, 0.242, 14.448], [-3.804, 3.044, 14.451], [-1.098, 0.24, 14.453], [-1.099, 3.045, 14.452], [-5.147, 1.644, 15.918], [-7.851, 1.643, 15.918], [-2.451, 4.448, 15.899], [-5.146, -1.161, 15.917], [-7.851, -1.162, 15.918], [-2.452, 1.643, 15.898], [-3.8, 0.241, 17.348], [-6.5, 0.241, 17.351], [-1.101, 3.046, 17.349], [-3.8, 3.046, 17.348], [-6.5, 3.047, 17.351], [-1.102, 0.242, 17.349], [-5.148, 1.643, 18.791], [-7.85, 1.645, 18.792], [-2.452, 4.448, 18.787], [-5.149, -1.161, 18.79], [-7.85, -1.159, 18.793], [-2.451, 1.643, 18.787]]}}, {"contact_face": "(100)", "contact_strains_percent": [0.3, -0.7], "area_angstrom2": 63.6, "formula": "Al41Co32O64Zn56", "electron_barrier_eV": -1.24, "hole_barrier_eV": 3.74, "interface_energy_J_per_m2": -1.63, "rough_electron_barrier_at_the_opposite_face_eV": 0.31, "depth_of_the_deepest_atom_whose_bonding_differs_from_the_bulks_angstrom": 5.6, "k_mesh": [6, 2, 1], "largest_force_eV_per_angstrom": 0.06, "relaxation_settled": true, "thickest_mixed_layer_angstrom": 0.7, "contact_atoms": 73, "contact_atoms_over_3.6_angstrom_from_the_semiconductors": 43, "structure_from_the_learned_potential": {"lattice_angstrom": [[0.0, 5.61, 0.0], [-11.336, -2.805, 0.0], [2.537, 0.149, 35.782]], "species": ["Al", "Al", "Al", "Al", "Al", "Al", "Al", "Al", "Co", "Co", "Co", "Co", "Co", "Co", "Co", "Co", "Al", "Al", "Al", "Al", "Al", "Al", "Al", "Al", "O", "O", "O", "O", "O", "O", "O", "O", "Zn", "Zn", "Zn", "Zn", "Zn", "Zn", "O", "O", "O", "O", "O", "O", "O", "Zn", "Zn", "Zn", "Zn", "Zn", "Zn", "Zn", "O", "O", "O", "O", "O", "O", "O", "Zn", "Zn", "Zn", "Zn", "Zn", "Zn", "Zn", "O", "O", "O", "O", "O", "O", "O", "Zn", "Zn", "Zn", "Zn", "Zn", "Zn", "Zn", "O", "O", "O", "O", "O", "O", "O", "Zn", "Zn", "Zn", "Zn", "Zn", "Zn", "Zn", "O", "O", "O", "O", "O", "O", "O", "Zn", "Zn", "Zn", "Zn", "Zn", "Zn", "Zn", "O", "O", "O", "O", "O", "O", "O", "Zn", "Zn", "Zn", "Zn", "Zn", "Zn", "Zn", "Zn", "Zn", "Zn", "Zn", "O", "O", "O", "O", "O", "O", "O", "Zn", "Zn", "Zn", "Al", "Zn", "O", "O", "O", "O", "O", "O", "O", "Al", "Al", "Al", "Al", "Al", "Al", "Al", "Al", "Co", "Co", "Co", "Co", "Co", "Co", "Co", "Co", "Al", "Al", "Al", "Al", "Al", "Al", "Al", "Al", "Co", "Co", "Co", "Co", "Co", "Co", "Co", "Co", "Al", "Al", "Al", "Al", "Al", "Al", "Al", "Al", "Co", "Co", "Co", "Co", "Co", "Co", "Co", "Co"], "cartesian_positions_angstrom": [[-2.938, 2.91, -15.542], [-5.804, 0.107, -15.54], [-5.794, 2.911, -15.538], [-2.939, 0.114, -15.534], [-8.627, 2.917, -15.531], [-8.636, 0.098, -15.52], [-0.123, 0.114, -15.516], [-0.107, 2.914, -15.456], [-9.999, 1.557, -14.144], [-1.548, 4.348, -14.124], [-4.397, 4.333, -14.092], [-4.391, 1.492, -14.092], [-10.034, -1.342, -14.097], [-1.532, 1.506, -14.085], [-7.192, 1.51, -14.075], [-7.198, -1.311, -14.07], [-2.968, 2.951, -12.821], [-8.775, 0.11, -12.726], [-2.986, 0.117, -12.682], [-5.694, 2.906, -12.657], [-8.557, 2.907, -12.649], [-5.899, 0.097, -12.649], [-0.058, 5.536, -12.504], [-0.66, 2.6, -11.748], [-0.042, 4.172, -11.168], [-2.355, 2.941, -11.147], [-0.293, 1.026, -11.078], [-8.968, 0.128, -10.995], [-5.207, 2.834, -10.875], [-3.18, 0.074, -10.864], [-6.184, 0.0, -10.852], [-8.255, 2.809, -10.842], [-6.713, 1.751, -10.103], [-4.666, -1.01, -10.093], [-1.377, 5.241, -10.051], [-3.542, 1.874, -10.085], [-9.754, 1.605, -10.062], [-7.875, -1.052, -10.037], [-1.609, 4.737, -8.218], [-6.512, 1.842, -8.179], [-3.296, 1.883, -8.189], [-9.722, 1.842, -8.169], [-4.814, -0.95, -8.167], [-8.032, -0.966, -8.13], [-0.007, 1.878, -8.081], [-1.588, 2.825, -7.607], [-9.744, -0.061, -7.526], [-11.308, -2.743, -7.496], [-3.207, 0.019, -7.484], [-4.904, 2.797, -7.482], [-8.131, 2.774, -7.474], [-6.435, -0.016, -7.476], [-9.7, -0.003, -5.542], [-6.463, -0.004, -5.532], [-8.097, 2.798, -5.53], [-3.238, 0.01, -5.54], [-4.87, 2.804, -5.539], [0.002, -0.006, -5.526], [-1.642, 2.823, -5.592], [-0.016, 1.886, -4.931], [-8.1, -0.937, -4.898], [-9.726, 1.856, -4.897], [-4.845, -0.937, -4.891], [-6.483, 1.863, -4.888], [-1.613, 4.667, -4.905], [-3.225, 1.886, -4.905], [0.0, 1.87, -2.929], [-8.097, -0.935, -2.929], [-9.716, 1.87, -2.929], [-4.858, -0.935, -2.929], [-6.478, 1.87, -2.929], [-1.619, 4.675, -2.929], [-3.239, 1.87, -2.929], [-9.716, 0.0, -2.296], [-6.478, 0.0, -2.296], [-8.097, 2.805, -2.296], [-3.239, 0.0, -2.296], [-4.858, 2.805, -2.296], [0.0, 0.0, -2.296], [-1.619, 2.805, -2.296], [-9.716, 0.0, -0.316], [-6.478, 0.0, -0.316], [-8.097, 2.805, -0.316], [-3.239, 0.0, -0.316], [-4.858, 2.805, -0.316], [0.0, 0.0, -0.316], [-1.619, 2.805, -0.316], [0.0, 1.87, 0.316], [-8.097, -0.935, 0.316], [-9.716, 1.87, 0.316], [-4.858, -0.935, 0.316], [-6.478, 1.87, 0.316], [-1.619, 4.675, 0.316], [-3.239, 1.87, 0.316], [0.0, 1.87, 2.296], [-8.097, -0.935, 2.296], [-9.716, 1.87, 2.296], [-4.858, -0.935, 2.296], [-6.478, 1.87, 2.296], [-1.619, 4.675, 2.296], [-3.239, 1.87, 2.296], [-9.716, 0.0, 2.929], [-6.478, 0.0, 2.929], [-8.097, 2.805, 2.929], [-3.239, 0.0, 2.929], [-4.858, 2.805, 2.929], [0.0, 0.0, 2.929], [-1.619, 2.805, 2.929], [-9.726, 0.013, 4.914], [-6.501, 0.013, 4.936], [-8.092, 2.814, 4.906], [-3.242, -0.037, 5.112], [-4.88, 2.788, 4.915], [0.005, 0.017, 4.959], [-1.582, 2.807, 4.948], [0.041, 1.875, 5.551], [-8.132, -0.942, 5.494], [-9.692, 1.872, 5.492], [-4.973, -0.994, 5.498], [-6.51, 1.877, 5.522], [-1.531, 4.642, 5.531], [-3.236, 1.941, 5.431], [-3.332, -0.024, 7.396], [-1.609, 2.514, 8.224], [-10.8, -2.577, 8.298], [-6.683, 0.074, 8.088], [-8.152, -0.958, 7.473], [-9.603, 1.873, 7.463], [-3.248, 1.883, 7.461], [-11.248, -0.859, 7.561], [-6.49, 1.919, 7.513], [-4.965, -1.021, 7.612], [-1.658, 4.601, 7.752], [-8.027, 2.852, 8.23], [-9.64, 0.088, 8.223], [-4.863, 2.595, 8.282], [-1.71, 4.824, 9.531], [-4.783, -0.769, 9.729], [-8.777, 3.02, 10.054], [-9.202, 0.212, 10.111], [-3.116, 0.134, 9.984], [-0.349, 5.771, 9.987], [-6.28, 0.326, 9.968], [-4.719, 2.98, 10.26], [-1.678, 3.167, 10.175], [-8.943, 1.62, 11.184], [-8.906, -1.19, 11.183], [-3.263, 3.011, 11.627], [-5.992, 3.026, 11.763], [-0.486, 3.056, 11.771], [-3.231, 0.279, 11.826], [-6.232, 0.284, 11.75], [-0.293, 0.282, 11.79], [-10.351, 1.646, 13.126], [-7.489, -1.171, 13.103], [-10.347, -1.129, 13.123], [-7.495, 1.679, 13.113], [-4.65, 1.639, 13.185], [-4.653, 4.476, 13.141], [-1.849, 1.656, 13.163], [-1.847, 4.472, 13.155], [-8.905, 0.256, 14.501], [-8.928, 3.063, 14.507], [-6.092, 3.064, 14.575], [-6.106, 0.252, 14.567], [-0.408, 3.066, 14.585], [-0.401, 0.257, 14.58], [-3.253, 3.067, 14.589], [-3.248, 0.252, 14.618], [-10.322, 1.658, 15.994], [-1.828, 4.463, 16.016], [-4.676, 4.463, 16.011], [-7.512, -1.147, 15.989], [-10.321, -1.142, 15.992], [-1.826, 1.661, 16.013], [-4.676, 1.658, 16.011], [-7.513, 1.66, 15.989], [-8.916, 0.258, 17.405], [-0.406, 3.063, 17.414], [-3.253, 3.061, 17.419], [-6.098, 3.06, 17.412], [-8.917, 3.061, 17.403], [-0.404, 0.258, 17.413], [-3.253, 0.257, 17.42], [-6.098, 0.257, 17.41], [-10.32, 1.656, 18.814], [-1.83, 4.466, 18.827], [-4.678, 4.462, 18.823], [-7.513, -1.144, 18.814], [-10.319, -1.142, 18.813], [-1.829, 1.658, 18.825], [-4.678, 1.657, 18.823], [-7.51, 1.655, 18.814]]}, "structure_relaxed_in_r2scan": {"lattice_angstrom": [[0.0, 5.61, 0.0], [-11.336, -2.805, 0.0], [2.534, 0.145, 35.764]], "species": ["Al", "Al", "Al", "Al", "Al", "Al", "Al", "Al", "Co", "Co", "Co", "Co", "Co", "Co", "Co", "Co", "Al", "Al", "Al", "Al", "Al", "Al", "Al", "Al", "O", "O", "O", "O", "O", "O", "O", "O", "Zn", "Zn", "Zn", "Zn", "Zn", "Zn", "O", "O", "O", "O", "O", "O", "O", "Zn", "Zn", "Zn", "Zn", "Zn", "Zn", "Zn", "O", "O", "O", "O", "O", "O", "O", "Zn", "Zn", "Zn", "Zn", "Zn", "Zn", "Zn", "O", "O", "O", "O", "O", "O", "O", "Zn", "Zn", "Zn", "Zn", "Zn", "Zn", "Zn", "O", "O", "O", "O", "O", "O", "O", "Zn", "Zn", "Zn", "Zn", "Zn", "Zn", "Zn", "O", "O", "O", "O", "O", "O", "O", "Zn", "Zn", "Zn", "Zn", "Zn", "Zn", "Zn", "O", "O", "O", "O", "O", "O", "O", "Zn", "Zn", "Zn", "Zn", "Zn", "Zn", "Zn", "Zn", "Zn", "Zn", "Zn", "O", "O", "O", "O", "O", "O", "O", "Zn", "Zn", "Zn", "Al", "Zn", "O", "O", "O", "O", "O", "O", "O", "Al", "Al", "Al", "Al", "Al", "Al", "Al", "Al", "Co", "Co", "Co", "Co", "Co", "Co", "Co", "Co", "Al", "Al", "Al", "Al", "Al", "Al", "Al", "Al", "Co", "Co", "Co", "Co", "Co", "Co", "Co", "Co", "Al", "Al", "Al", "Al", "Al", "Al", "Al", "Al", "Co", "Co", "Co", "Co", "Co", "Co", "Co", "Co"], "cartesian_positions_angstrom": [[-2.931, 2.914, -15.515], [-5.808, 0.111, -15.517], [-5.794, 2.914, -15.514], [-2.933, 0.12, -15.508], [-8.633, 2.921, -15.507], [-8.645, 0.103, -15.492], [-0.123, 0.117, -15.488], [-0.11, 2.919, -15.429], [-9.999, 1.565, -14.112], [-1.548, 4.358, -14.097], [-4.402, 4.341, -14.082], [-4.392, 1.494, -14.082], [-10.035, -1.338, -14.067], [-1.528, 1.511, -14.052], [-7.191, 1.517, -14.06], [-7.201, -1.307, -14.057], [-2.974, 2.956, -12.816], [-8.771, 0.111, -12.717], [-2.995, 0.116, -12.677], [-5.694, 2.906, -12.66], [-8.551, 2.909, -12.642], [-5.899, 0.096, -12.651], [-0.068, 5.542, -12.498], [-0.662, 2.595, -11.763], [-0.053, 4.17, -11.153], [-2.359, 2.943, -11.144], [-0.285, 1.028, -11.063], [-8.953, 0.144, -10.983], [-5.227, 2.836, -10.866], [-3.182, 0.073, -10.849], [-6.17, 0.004, -10.846], [-8.265, 2.817, -10.827], [-6.73, 1.745, -10.119], [-4.662, -1.017, -10.104], [-1.388, 5.233, -10.069], [-3.554, 1.873, -10.102], [-9.76, 1.631, -10.077], [-7.858, -1.048, -10.049], [-1.606, 4.735, -8.221], [-6.517, 1.839, -8.182], [-3.3, 1.882, -8.194], [-9.724, 1.838, -8.168], [-4.812, -0.952, -8.168], [-8.031, -0.967, -8.13], [-0.009, 1.872, -8.036], [-1.596, 2.826, -7.622], [-9.736, -0.061, -7.535], [-11.31, -2.758, -7.498], [-3.206, 0.018, -7.497], [-4.907, 2.796, -7.494], [-8.131, 2.773, -7.486], [-6.432, -0.016, -7.486], [-9.697, -0.004, -5.537], [-6.462, -0.006, -5.532], [-8.098, 2.796, -5.532], [-3.237, 0.01, -5.542], [-4.872, 2.802, -5.541], [0.002, -0.01, -5.516], [-1.645, 2.823, -5.59], [-0.017, 1.886, -4.943], [-8.097, -0.938, -4.904], [-9.724, 1.855, -4.9], [-4.843, -0.938, -4.898], [-6.484, 1.862, -4.894], [-1.615, 4.666, -4.909], [-3.227, 1.885, -4.911], [0.0, 1.87, -2.929], [-8.097, -0.935, -2.929], [-9.716, 1.87, -2.929], [-4.858, -0.935, -2.929], [-6.478, 1.87, -2.929], [-1.619, 4.675, -2.929], [-3.239, 1.87, -2.929], [-9.716, 0.0, -2.296], [-6.478, 0.0, -2.296], [-8.097, 2.805, -2.296], [-3.239, 0.0, -2.296], [-4.858, 2.805, -2.296], [0.0, 0.0, -2.296], [-1.619, 2.805, -2.296], [-9.716, 0.0, -0.316], [-6.478, 0.0, -0.316], [-8.097, 2.805, -0.316], [-3.239, 0.0, -0.316], [-4.858, 2.805, -0.316], [0.0, 0.0, -0.316], [-1.619, 2.805, -0.316], [0.0, 1.87, 0.316], [-8.097, -0.935, 0.316], [-9.716, 1.87, 0.316], [-4.858, -0.935, 0.316], [-6.478, 1.87, 0.316], [-1.619, 4.675, 0.316], [-3.239, 1.87, 0.316], [0.0, 1.87, 2.296], [-8.097, -0.935, 2.296], [-9.716, 1.87, 2.296], [-4.858, -0.935, 2.296], [-6.478, 1.87, 2.296], [-1.619, 4.675, 2.296], [-3.239, 1.87, 2.296], [-9.716, 0.0, 2.929], [-6.478, 0.0, 2.929], [-8.097, 2.805, 2.929], [-3.239, 0.0, 2.929], [-4.858, 2.805, 2.929], [0.0, 0.0, 2.929], [-1.619, 2.805, 2.929], [-9.72, 0.011, 4.903], [-6.501, 0.012, 4.93], [-8.088, 2.813, 4.897], [-3.236, -0.038, 5.121], [-4.879, 2.79, 4.907], [0.015, 0.014, 4.948], [-1.577, 2.813, 4.939], [0.043, 1.876, 5.554], [-8.129, -0.944, 5.508], [-9.684, 1.868, 5.5], [-4.971, -0.993, 5.517], [-6.504, 1.878, 5.533], [-1.52, 4.644, 5.555], [-3.23, 1.95, 5.443], [-3.32, -0.015, 7.409], [-1.592, 2.501, 8.247], [-10.814, -2.589, 8.29], [-6.686, 0.078, 8.103], [-8.156, -0.957, 7.48], [-9.591, 1.874, 7.469], [-3.239, 1.897, 7.472], [-11.237, -0.863, 7.557], [-6.488, 1.924, 7.52], [-4.957, -1.017, 7.63], [-1.637, 4.62, 7.766], [-8.02, 2.859, 8.255], [-9.647, 0.096, 8.244], [-4.858, 2.587, 8.302], [-1.694, 4.825, 9.547], [-4.778, -0.774, 9.744], [-8.752, 3.02, 10.07], [-9.232, 0.215, 10.128], [-3.109, 0.125, 9.98], [-0.343, 5.792, 9.991], [-6.284, 0.312, 9.979], [-4.728, 2.976, 10.27], [-1.601, 3.165, 10.157], [-8.952, 1.621, 11.212], [-8.915, -1.189, 11.207], [-3.289, 3.009, 11.678], [-6.008, 3.021, 11.778], [-0.492, 3.052, 11.769], [-3.23, 0.28, 11.822], [-6.249, 0.28, 11.758], [-0.29, 0.282, 11.798], [-10.366, 1.646, 13.133], [-7.488, -1.17, 13.114], [-10.361, -1.128, 13.128], [-7.496, 1.676, 13.124], [-4.658, 1.634, 13.184], [-4.659, 4.481, 13.136], [-1.857, 1.658, 13.164], [-1.856, 4.472, 13.148], [-8.915, 0.256, 14.496], [-8.933, 3.063, 14.499], [-6.095, 3.062, 14.568], [-6.114, 0.251, 14.561], [-0.416, 3.066, 14.574], [-0.406, 0.257, 14.57], [-3.261, 3.066, 14.583], [-3.255, 0.251, 14.611], [-10.33, 1.66, 15.982], [-1.834, 4.464, 16.01], [-4.682, 4.462, 16.007], [-7.517, -1.149, 15.978], [-10.328, -1.142, 15.98], [-1.832, 1.661, 16.007], [-4.681, 1.657, 16.008], [-7.518, 1.66, 15.977], [-8.921, 0.258, 17.404], [-0.407, 3.063, 17.413], [-3.258, 3.06, 17.42], [-6.107, 3.059, 17.412], [-8.922, 3.061, 17.402], [-0.405, 0.258, 17.413], [-3.258, 0.257, 17.422], [-6.107, 0.256, 17.411], [-10.328, 1.658, 18.815], [-1.835, 4.466, 18.832], [-4.684, 4.463, 18.828], [-7.517, -1.145, 18.816], [-10.326, -1.141, 18.815], [-1.833, 1.659, 18.83], [-4.683, 1.656, 18.829], [-7.515, 1.656, 18.816]]}}, {"contact_face": "(110)", "contact_strains_percent": [1.4, -0.7], "area_angstrom2": 45.4, "formula": "Al27Co21O46Zn40", "electron_barrier_eV": -0.58, "hole_barrier_eV": 3.08, "interface_energy_J_per_m2": -1.57, "rough_electron_barrier_at_the_opposite_face_eV": 0.57, "k_mesh": [6, 4, 1], "largest_force_eV_per_angstrom": 0.06, "relaxation_settled": true, "thickest_mixed_layer_angstrom": 0.5, "contact_atoms": 48, "contact_atoms_over_3.6_angstrom_from_the_semiconductors": 26, "structure_from_the_learned_potential": {"lattice_angstrom": [[0.0, 5.61, 0.0], [-8.097, -2.805, 0.0], [-0.161, -1.758, 35.226]], "species": ["Al", "Co", "Co", "Co", "Al", "Al", "Co", "Al", "Zn", "Al", "Al", "Al", "O", "O", "O", "O", "O", "O", "Zn", "Zn", "Zn", "Zn", "O", "O", "O", "O", "O", "Zn", "Zn", "Zn", "Zn", "Zn", "O", "O", "O", "O", "O", "Zn", "Zn", "Zn", "Zn", "Zn", "O", "O", "O", "O", "O", "Zn", "Zn", "Zn", "Zn", "Zn", "O", "O", "O", "O", "O", "Zn", "Zn", "Zn", "Zn", "Zn", "O", "O", "O", "O", "O", "Zn", "Zn", "Zn", "Zn", "Zn", "O", "O", "O", "O", "O", "Zn", "Zn", "Zn", "Zn", "Zn", "O", "O", "O", "O", "O", "Zn", "Zn", "Zn", "Zn", "Zn", "O", "O", "O", "O", "Al", "Al", "Al", "Al", "O", "Co", "Al", "Al", "Al", "Al", "Co", "Co", "Co", "Co", "Al", "Al", "Al", "Al", "Co", "Co", "Co", "Co", "Al", "Al", "Al", "Al", "Co", "Co", "Co", "Co", "Al", "Al", "Al", "Al", "Co", "Co", "Co", "Co"], "cartesian_positions_angstrom": [[-6.498, -2.143, -14.201], [-4.499, 2.09, -14.183], [-4.511, -0.771, -14.132], [-0.43, 2.062, -14.138], [-2.468, 0.667, -14.121], [-6.501, 0.664, -14.144], [-0.434, 4.87, -14.113], [-2.55, 3.462, -13.654], [-4.439, 0.726, -12.227], [-0.232, 0.636, -12.177], [-0.42, 3.452, -12.179], [-4.98, 3.702, -11.767], [-6.75, -2.087, -11.233], [-2.116, 3.42, -11.621], [-7.524, 0.651, -10.767], [-4.559, 2.179, -10.917], [-4.219, -0.599, -10.857], [-1.29, 0.801, -10.742], [-2.749, 2.034, -10.204], [-2.393, -0.789, -10.166], [-6.238, 1.811, -9.995], [-7.665, -1.018, -9.823], [-3.16, 1.899, -8.289], [-1.71, 4.661, -8.317], [-6.471, 1.883, -8.108], [-8.073, -0.954, -8.005], [-4.885, -0.922, -8.015], [-4.795, 2.849, -7.542], [-0.083, 5.529, -7.532], [-3.307, 0.039, -7.545], [-1.62, 2.849, -7.504], [-6.413, 0.01, -7.396], [-6.489, 0.01, -5.449], [-3.221, 0.017, -5.562], [-4.842, 2.79, -5.55], [-0.019, -0.018, -5.568], [-1.623, 2.816, -5.555], [-0.014, 1.852, -4.907], [-4.838, -0.942, -4.919], [-6.474, 1.896, -4.9], [-1.632, 4.678, -4.893], [-3.237, 1.868, -4.897], [0.0, 1.87, -2.929], [-4.858, -0.935, -2.929], [-6.478, 1.87, -2.929], [-1.619, 4.675, -2.929], [-3.239, 1.87, -2.929], [-6.478, 0.0, -2.296], [-3.239, 0.0, -2.296], [-4.858, 2.805, -2.296], [0.0, 0.0, -2.296], [-1.619, 2.805, -2.296], [-6.478, 0.0, -0.316], [-3.239, 0.0, -0.316], [-4.858, 2.805, -0.316], [0.0, 0.0, -0.316], [-1.619, 2.805, -0.316], [0.0, 1.87, 0.316], [-4.858, -0.935, 0.316], [-6.478, 1.87, 0.316], [-1.619, 4.675, 0.316], [-3.239, 1.87, 0.316], [0.0, 1.87, 2.296], [-4.858, -0.935, 2.296], [-6.478, 1.87, 2.296], [-1.619, 4.675, 2.296], [-3.239, 1.87, 2.296], [-6.478, 0.0, 2.929], [-3.239, 0.0, 2.929], [-4.858, 2.805, 2.929], [0.0, 0.0, 2.929], [-1.619, 2.805, 2.929], [-6.48, 0.014, 4.938], [-3.246, 0.005, 4.905], [-4.859, 2.782, 4.929], [-0.005, -0.006, 4.937], [-1.621, 2.81, 4.92], [-0.01, 1.87, 5.499], [-4.848, -0.95, 5.475], [-6.484, 1.883, 5.538], [-1.645, 4.677, 5.525], [-3.226, 1.858, 5.53], [-1.708, 4.696, 7.509], [-4.865, -0.982, 7.46], [-3.18, 1.848, 7.523], [-6.484, 1.893, 7.608], [-8.073, -0.91, 7.507], [-3.297, 0.003, 8.214], [-1.604, 2.837, 8.109], [-4.794, 2.783, 8.096], [-6.435, -0.009, 7.944], [-0.067, 0.013, 8.096], [-4.32, 0.225, 9.926], [-0.68, 0.256, 9.946], [-4.295, 2.999, 10.049], [-1.11, 3.086, 10.055], [-4.885, -1.142, 10.939], [-0.328, 1.688, 10.939], [-0.777, 4.568, 11.115], [-4.445, 1.534, 11.113], [-6.655, -1.01, 10.853], [-2.65, 3.092, 11.32], [-6.669, -1.078, 12.915], [-2.594, 1.662, 13.12], [-2.67, 4.568, 13.102], [-6.674, 1.722, 13.045], [-0.652, 3.128, 13.111], [-4.609, 3.105, 13.121], [-0.585, 0.3, 13.168], [-4.671, 0.33, 13.182], [-4.655, 1.723, 15.114], [-0.607, 4.511, 15.107], [-4.654, -1.102, 15.104], [-0.606, 1.721, 15.099], [-6.672, 3.126, 15.078], [-2.63, 0.306, 15.144], [-6.687, 0.302, 15.074], [-2.627, 3.117, 15.159], [-6.681, 1.713, 17.066], [-2.631, 4.518, 17.143], [-6.679, -1.091, 17.072], [-2.632, 1.712, 17.124], [-0.605, 0.313, 17.097], [-4.658, 0.309, 17.104], [-0.606, 3.112, 17.101], [-4.656, 3.117, 17.108], [-0.615, 4.515, 19.091], [-4.646, -1.094, 19.11], [-0.61, 1.713, 19.107], [-4.648, 1.718, 19.1], [-2.62, 0.334, 19.124], [-6.686, 0.306, 19.042], [-2.622, 3.091, 19.133], [-6.687, 3.12, 19.041]]}, "structure_relaxed_in_r2scan": {"lattice_angstrom": [[0.0, 5.61, 0.0], [-8.097, -2.805, 0.0], [-0.159, -1.753, 35.207]], "species": ["Al", "Co", "Co", "Co", "Al", "Al", "Co", "Al", "Zn", "Al", "Al", "Al", "O", "O", "O", "O", "O", "O", "Zn", "Zn", "Zn", "Zn", "O", "O", "O", "O", "O", "Zn", "Zn", "Zn", "Zn", "Zn", "O", "O", "O", "O", "O", "Zn", "Zn", "Zn", "Zn", "Zn", "O", "O", "O", "O", "O", "Zn", "Zn", "Zn", "Zn", "Zn", "O", "O", "O", "O", "O", "Zn", "Zn", "Zn", "Zn", "Zn", "O", "O", "O", "O", "O", "Zn", "Zn", "Zn", "Zn", "Zn", "O", "O", "O", "O", "O", "Zn", "Zn", "Zn", "Zn", "Zn", "O", "O", "O", "O", "O", "Zn", "Zn", "Zn", "Zn", "Zn", "O", "O", "O", "O", "Al", "Al", "Al", "Al", "O", "Co", "Al", "Al", "Al", "Al", "Co", "Co", "Co", "Co", "Al", "Al", "Al", "Al", "Co", "Co", "Co", "Co", "Al", "Al", "Al", "Al", "Co", "Co", "Co", "Co", "Al", "Al", "Al", "Al", "Co", "Co", "Co", "Co"], "cartesian_positions_angstrom": [[-6.507, -2.143, -14.205], [-4.51, 2.088, -14.173], [-4.518, -0.783, -14.123], [-0.435, 2.06, -14.119], [-2.474, 0.663, -14.118], [-6.504, 0.656, -14.139], [-0.438, 4.864, -14.098], [-2.537, 3.456, -13.727], [-4.45, 0.714, -12.231], [-0.245, 0.637, -12.185], [-0.429, 3.456, -12.177], [-4.998, 3.708, -11.756], [-6.764, -2.092, -11.212], [-2.11, 3.414, -11.576], [-7.551, 0.652, -10.741], [-4.567, 2.179, -10.918], [-4.233, -0.602, -10.841], [-1.286, 0.803, -10.717], [-2.756, 2.045, -10.222], [-2.384, -0.786, -10.182], [-6.254, 1.814, -10.015], [-7.707, -1.022, -9.827], [-3.156, 1.9, -8.287], [-1.704, 4.665, -8.304], [-6.463, 1.885, -8.108], [-8.066, -0.952, -7.989], [-4.87, -0.92, -7.965], [-4.79, 2.842, -7.555], [-0.075, 5.531, -7.542], [-3.288, 0.046, -7.549], [-1.617, 2.852, -7.51], [-6.413, 0.017, -7.405], [-6.486, 0.011, -5.442], [-3.213, 0.02, -5.551], [-4.839, 2.787, -5.545], [-0.014, -0.019, -5.565], [-1.619, 2.816, -5.55], [-0.01, 1.852, -4.916], [-4.834, -0.941, -4.934], [-6.47, 1.897, -4.906], [-1.626, 4.678, -4.899], [-3.233, 1.871, -4.902], [0.0, 1.87, -2.929], [-4.858, -0.935, -2.929], [-6.478, 1.87, -2.929], [-1.619, 4.675, -2.929], [-3.239, 1.87, -2.929], [-6.478, 0.0, -2.296], [-3.239, 0.0, -2.296], [-4.858, 2.805, -2.296], [0.0, 0.0, -2.296], [-1.619, 2.805, -2.296], [-6.478, 0.0, -0.316], [-3.239, 0.0, -0.316], [-4.858, 2.805, -0.316], [0.0, 0.0, -0.316], [-1.619, 2.805, -0.316], [0.0, 1.87, 0.316], [-4.858, -0.935, 0.316], [-6.478, 1.87, 0.316], [-1.619, 4.675, 0.316], [-3.239, 1.87, 0.316], [0.0, 1.87, 2.296], [-4.858, -0.935, 2.296], [-6.478, 1.87, 2.296], [-1.619, 4.675, 2.296], [-3.239, 1.87, 2.296], [-6.478, 0.0, 2.929], [-3.239, 0.0, 2.929], [-4.858, 2.805, 2.929], [0.0, 0.0, 2.929], [-1.619, 2.805, 2.929], [-6.476, 0.018, 4.926], [-3.243, 0.005, 4.893], [-4.858, 2.78, 4.921], [-0.002, -0.005, 4.932], [-1.619, 2.81, 4.91], [-0.004, 1.875, 5.511], [-4.846, -0.947, 5.482], [-6.48, 1.884, 5.561], [-1.644, 4.679, 5.533], [-3.223, 1.858, 5.539], [-1.708, 4.699, 7.506], [-4.856, -0.981, 7.454], [-3.169, 1.847, 7.518], [-6.48, 1.886, 7.622], [-8.057, -0.904, 7.507], [-3.287, 0.007, 8.24], [-1.596, 2.84, 8.126], [-4.783, 2.787, 8.117], [-6.416, -0.014, 7.986], [-0.062, 0.018, 8.11], [-4.34, 0.237, 9.919], [-0.68, 0.244, 9.943], [-4.297, 3.005, 10.046], [-1.107, 3.08, 10.051], [-4.88, -1.138, 10.964], [-0.334, 1.678, 10.958], [-0.773, 4.565, 11.135], [-4.451, 1.541, 11.13], [-6.656, -1.017, 10.851], [-2.646, 3.091, 11.312], [-6.675, -1.081, 12.923], [-2.598, 1.665, 13.139], [-2.674, 4.563, 13.121], [-6.68, 1.719, 13.056], [-0.653, 3.127, 13.097], [-4.62, 3.104, 13.109], [-0.594, 0.3, 13.146], [-4.673, 0.33, 13.161], [-4.658, 1.721, 15.108], [-0.61, 4.512, 15.099], [-4.66, -1.1, 15.095], [-0.606, 1.717, 15.09], [-6.671, 3.124, 15.069], [-2.634, 0.306, 15.148], [-6.696, 0.302, 15.064], [-2.63, 3.117, 15.15], [-6.682, 1.713, 17.063], [-2.634, 4.516, 17.139], [-6.681, -1.092, 17.065], [-2.634, 1.714, 17.119], [-0.607, 0.312, 17.094], [-4.661, 0.308, 17.096], [-0.607, 3.112, 17.099], [-4.659, 3.117, 17.102], [-0.617, 4.516, 19.093], [-4.648, -1.094, 19.104], [-0.614, 1.712, 19.11], [-4.651, 1.715, 19.092], [-2.624, 0.332, 19.116], [-6.691, 0.304, 19.044], [-2.626, 3.091, 19.127], [-6.688, 3.122, 19.041]]}}], "notes_on_the_results": {"notes": ["in cells 1 and 2 one or more of the contact's atoms have at least four O neighbours, as in their oxide, which the mixed layer's thickness can miss; the barrier is that of this reacted interface", "in cells 1, 2 and 3 the two interfaces together hold much more O than the semiconductor's formula gives, as the search could add and remove atoms; a real contact with less O to draw on could have another barrier", "at electron barriers under 0.37 eV the Fermi level is inside r²SCAN's own conduction band, whose electrons may hold the barrier up", "a negative interface energy may mean that the two crystals gain by reacting, or may come from where a free chemical potential was put in its range. The barrier is that of the arrangements found, and another search could give a different one", "the search could add or remove atoms at the chemical potentials given, as if from a reservoir, and the interface energy includes what that gained; had the two crystals been their only source, with pure elements left over, the same cells would give 0.55 J/m², or less if those elements reacted in turn"]}, "run_times": ["structure search with the learned potential PET-MAD, 6 runs (110 to 193 atoms): 464 to 1,068 s each on 16 vCPUs (AMD EPYC).", "r²SCAN relaxation in our DFT code, 3 runs (134 to 193 atoms): 199 to 343 s each on 16 vCPUs (AMD EPYC).", "r²SCAN single point in our DFT code (142 atoms): 507 s on 16 vCPUs (AMD EPYC).", "r²SCAN single point in our DFT code, 2 runs (134 to 193 atoms): 197 to 201 s each on 16 vCPUs (AMD EPYC)."]}